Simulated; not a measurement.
{"step": "Co(CO)3(NO)* → Co(CO)3* + NO*", "covered_by": "CH3*, 6 in the cell, or 5.4 a nm²", "face": "CoSi₂(111)", "about": "Part of a network of reactions for the thermal atomic layer deposition of CoSi2 on itself. The slab was cut from the crystal at rev-vdW-DF2's lattice (a = 5.349 Å), and is 10.7 Å thick, with its lowest 50% of atoms held and Si outermost. In rev-vdW-DF2 it had the lowest surface energy of 18 endings of 9 low-index faces that aren't polar, each in its smallest cell, at chemical potentials midway between those of the film's equilibria with its two neighbouring solids. In rev-vdW-DF2's tests of this slab with Cl, CO and an adatom, a finer k-mesh than the energies' moved an energy of adsorption by up to 0.02 eV (1.6%), a wider cell (where the site was the same) by 0.01 eV (1.2%), and more held layers by 0.09 eV (7.5%), where the percentages are of those energies' mean size.", "method": "Plane-wave PAW DFT in our DFT code. rev-vdW-DF2 made the structures and vibrations, from starts that learned potentials proposed, and r²SCAN+rVV10, optB88-vdW and RPBE are single points on those structures. optB88-vdW is close kin to rev-vdW-DF2, so their agreement shows little. RPBE has no dispersion, so it binds large fragments too weakly, to the slab and to each other. A star marks what is adsorbed. Energies are electronic, with no zero-point energy unless they say so. PET-MAD ran with D3 dispersion. The slab is Co36Si72, with its lowest 54 atoms held, in a cell of 1.12 nm² by 27.5 Å, with a dipole correction. Its k-mesh is 2×2 shifted for structures and 3×3 shifted for energies, which are extrapolated from a Gaussian smearing of 0.2 eV. Each energy had a search for lower electronic states. rev-vdW-DF2's also tested for a magnet, and the other methods have spin only where it found one. In a bond or a structure the slab's atoms are marked (s) and the layer's (l), and z is from the slab's highest atom under the layer alone. Atoms count as bonded within 1.22 times the sum of their covalent radii plus 0.1 Å, and hollows of different stacking aren't told apart. Wavenumbers are with the slab held still, so by the reduced mass the stretch of a bond to one of its atoms is too low, by up to about half where that atom is much the lighter. The layer is held still too, so the stretch of a heavy atom's bond to one of its light atoms can be several times too low. The layer's copies are spectators, and whatever the equation names is added to them. Every structure has that same count, which stay whole on the slab but are arranged anew, and its energy is taken against the layer alone, as its own search arranged it, which needn't be the lowest way. What is added can squeeze the spectators into the rest of a small cell, which can cost more than on a wide face at this coverage. Only a metal atom that is added, bare or in a complex, may bond to spectators, and not if one of its ligands is their like. Any other bond to one counts as another species, and so as another step. Whether such a layer would form, or last at a process's temperature, isn't tested here. Each reactant and product is at its lowest found, in a cell of its own with the whole layer. But Co(CO)3(NO)* was sought by landing the free molecule, so a lower form may lie behind a barrier. A path may pass through such a form, and the values still count from the given one.", "the_layer_alone_in_rev-vdW-DF2": {"copies_by_their_bonds": {"C to 1 Si": 6}, "it_rebuilds_the_face": "It moves atoms of the slab by up to about 0.9 Å."}, "search": "The learned potential PET-MAD began 18 scans and 40 guesses with the bonds half made, tried tops in 80 further arrangements of the spectators, and refined the lowest. DFT tried 1 of its lowest paths, and a lower one may exist. Moves between sites, of the spectators too, are taken to be faster than the step.", "known_errors": ["Against 15 barriers of small molecules on Ru, Rh, Ir and NiAl, derived from measurements (three are those of functionals that match molecular beams, one of them RPBE), the mean absolute error was 0.41 eV (46% of the mean size) in rev-vdW-DF2, 0.50 (55%) in r²SCAN+rVV10, 0.35 (39%) in optB88-vdW and 0.16 (18%) in RPBE. On average rev-vdW-DF2 put the 7 from the gas 0.56 eV (77%) too low, the 5 splittings on the surface 0.29 eV (31%) too low and the 3 recombinations 0.28 eV (22%) too high. In rev-vdW-DF2, 29 differences between them of over 0.2 eV (0.87 on average) were 58% off, and 86% had the right sign. So rev-vdW-DF2 missed our pass mark (0.2 eV and 25%, with differences under 50% off and 85% right in sign). RPBE met it. Trends between faces are barely tested. No measured case had a halogen, a precursor or a large ligand, or was on Mo or a silicide.", "In all 26 whole reactions that were checked against tabulated enthalpies (of metal halides, carbonyls and RuO₄), all four methods put the way from the gaseous precursor to the film too far uphill, by a mean 1.6 to 1.9 eV a molecule (47% to 57% of the mean size). Their spread doesn't show this error, and how it's shared among the steps is unknown.", "That check is of clean faces. Among spectators only two values were checked, water's binding among O on Ru and CO's barrier to burning among O on Rh (with 0.44 of a layer, against the measured 0.5), and the mean absolute error was 0.18 eV (20% of the mean size) in rev-vdW-DF2, 0.33 (37%) in r²SCAN+rVV10, 0.18 (21%) in optB88-vdW and 0.27 (30%) in RPBE. These are too few for a pass.", "A lower arrangement may exist. A fragment that is no step's reactant has seldom had such a start.", "Of 161 random states and tops on covered faces, a search twice as long from another seed found one lower by over 0.1 eV for 29 (18%), by 1.12 eV at most, and only a higher one for 25. It found one for 1 of the 2 that had none.", "In 14 random cases with no spin in the narrower cells, VASP's r²SCAN+rVV10 gave the saddles' heights over their two ends within 0.008 eV of this program's on average (1.0% of their mean size), and 0.04 eV at worst."], "outcome": "The top is a saddle that was converged on DFT's forces, with a negative curvature along its mode. DFT relaxations from its two sides gave the structures before and after it. Those could stop at 0.05 eV/Å, so either may be a shelf and no true minimum.", "top_above_the_reactants_eV": {"covered": {"rev-vdW-DF2": 0.39, "r²SCAN+rVV10": 0.32, "RPBE": 0.44}}, "top_above_the_free_molecule_eV": {"covered": {"rev-vdW-DF2": -0.62, "r²SCAN+rVV10": -0.82, "optB88-vdW": -0.73, "RPBE": 1.12, "range": "1.94 eV, 236% of their mean size (0.20 eV without RPBE)", "signs": "differ, but only by RPBE's"}}, "rates": {"about": "By transition-state theory, at kT/h over the highest in free energy of the top and the two sides, with no tunnelling, diffusion or count of equivalent paths. Where two fragments meet, a constant is per site, and is to be multiplied by both coverages. The adsorbate's atoms vibrate harmonically on a rigid slab, with imaginary modes and those under 50 cm⁻¹ raised to that, which understates the entropy of what is loosely bound. They leave out the layer's own vibrations and the entropy of its arrangements. The products apart have no energy here, so no rise to them is counted.", "°C": [200, 300, 400], "forward": {"rev-vdW-DF2_zero_point_change_to_the_top_eV": -0.02, "rev-vdW-DF2_prefactor_over_the_top_at_300_°C_per_s": "5.0e+12", "log10_rate_constant_per_s": {"rev-vdW-DF2": [8.7, 9.4, 9.9], "r²SCAN+rVV10": [9.4, 10.0, 10.5], "optB88-vdW": [8.5, 9.3, 9.8], "RPBE": [8.2, 9.0, 9.6], "range": [1.2, 1.0, 0.9], "range_without_RPBE": [0.9, 0.7, 0.7]}}, "from_the_gas": {"about": "Of an ideal gas that is trapped at every collision, and then either leaves or takes this step, on 15 sites a nm². It assumes a free way to where the path begins, which may be a ready hole in the layer, so the real chance may be orders of magnitude lower.", "collisions_per_site_and_s_at_10_Pa": [6100.0, 5600.0, 5100.0], "log10_chance_per_collision_if_the_way_in_is_free": {"rev-vdW-DF2": [-0.1, -0.7, -1.3], "r²SCAN+rVV10": [0.0, 0.0, -0.2], "optB88-vdW": [0.0, -0.2, -0.6], "RPBE": [-18.0, -15.9, -14.3], "range": [18.0, 15.9, 14.1], "range_without_RPBE": [0.1, 0.7, 1.1]}}}, "in_rev-vdW-DF2": {"apart": {"Co(CO)3(NO)*": "Co to 1 Co and 2 Si; C to 1 Si (×2); N to 1 Si"}, "along_the_path": {"before": {"eV_against_the_top_on_the_structures_mesh": -0.42, "parting_Co1–N8_Å": 1.9, "bonded": "Co to 1 Co and 2 Si; C to 1 Si (×2); N to 1 Si"}, "top": {"eV_against_the_top_on_the_structures_mesh": 0.0, "parting_Co1–N8_Å": 2.66, "bonded": "Co to 1 Co and 3 Si; C to 1 Si (×2); N to 1 Si"}, "after": {"eV_against_the_top_on_the_structures_mesh": -0.76, "parting_Co1–N8_Å": 3.29, "bonded": "Co to 1 Co and 3 Si; C to 1 Si (×2); N to 1 Co and 1 Si"}}, "at_the_top": {"bonds_to_the_slab_Å": {"Co1–Co(s)": [2.54], "Co1–Si(s)": [2.59, 2.67, 2.79], "C2–Si(s)": [2.08], "C6–Si(s)": [1.98], "N8–Si(s)": [1.77]}, "own_bonds_Å": {"Co1–C2": 1.81, "C2–O3": 1.18, "Co1–C4": 1.74, "C4–O5": 1.15, "Co1–C6": 1.85, "C6–O7": 1.19, "N8–O9": 1.22}, "bader_charge_e": -1.85, "bader_charges_e": {"Co1": 0.46, "C2": 0.48, "O3": -1.08, "C4": 0.98, "O5": -1.09, "C6": 0.37, "O7": -1.08, "N8": -0.48}, "work_function_eV": {"the_layer_alone": 4.23, "with_it": 5.11}, "moment_of_the_cell_μB": 0.74, "wavenumbers_cm-1": "46i 50 71 75 82 95 98 137 155 182 231 238 310 319 365 389 392 420 454 485 533 546 585 1430 1730 1802 2021", "to_the_nearest_spectators_Å": ["O7–H(l) 2.17", "O9–H(l) 2.45", "O7–H(l) 2.65"], "structure_Å": "Co1 0.00 0.00 1.50; C2 -1.59 -0.74 1.96; O3 -2.33 -1.03 2.84; C4 0.69 -0.21 3.08; O5 1.11 -0.33 4.14; C6 -0.03 1.82 1.84; O7 -0.05 2.55 2.78; N8 1.81 -1.94 1.39; O9 2.40 -2.31 2.39; Co(s) 0.18 -0.03 -1.04; Si(s) 2.03 -1.04 -0.12; Si(s) 0.12 2.13 -0.11; Si(s) -1.75 -1.09 -0.08; H(l) -1.03 4.37 2.12; H(l) 4.75 -1.62 2.21; H(l) 1.17 4.85 2.31"}}, "notes": ["Co(CO)3(NO)* is bound differently on the clean face (no bond to the slab), so the two faces' values are of unlike states.", "The clean face's top is no saddle.", "The two faces' tops are bound in unlike ways, so their difference includes a change of path.", "In RPBE the reactant lies above the free molecule at this structure, so barriers and rates from that state mean little there."], "doubts": ["The barrier to getting through the layer from the gas has no estimate here, and may be what limits this step."], "notes_on_the_results": {"doubts": ["Co(CO)3(NO)*, with the layer, moves an atom of the slab by about 0.95 Å, so it doesn't simply lie on the face as that was cut.", "The top, with the layer, moves an atom of the slab by about 0.97 Å, so it doesn't simply lie on the face as that was cut."]}, "run_times": ["a search for a fragment's layers with the learned potential PET-MAD (168 atoms): 4,833 s on 16 vCPUs (AMD EPYC).", "anneals by molecular dynamics, and relaxations with a learned potential, and not DFT (132 atoms): 98 s on one shared H100.", "relaxations with a learned potential, and not DFT (132 atoms): 2 s on one shared H100.", "rev-vdW-DF2 relaxation of a slab in our DFT code, 5 runs (132 atoms): 60 to 214 s each on 16 vCPUs (AMD EPYC, Intel Xeon).", "rev-vdW-DF2 single point on a slab in our DFT code, with a search for lower electronic states, 2 runs (132 atoms): 100 to 344 s each on 16 vCPUs (AMD EPYC, Intel Xeon).", "a search for a fragment's poses with the learned potential PET-MAD (117 atoms): 1,436 s on 16 vCPUs (AMD EPYC).", "a search for a step's saddles with the learned potential PET-MAD, 2 runs (117 to 141 atoms): 4,511 to 7,549 s each on 16 vCPUs (AMD EPYC).", "a search for a fragment's poses among spectators with the learned potential PET-MAD (141 atoms): 1,527 s on 16 vCPUs (AMD EPYC).", "rev-vdW-DF2 search for a saddle and its ends in our DFT code, with the learned potential PET-MAD choosing the steps (141 atoms): 1,250 s on 16 vCPUs (AMD EPYC).", "r²SCAN+rVV10 single point on a slab in our DFT code, with a search for lower electronic states (132 atoms): 192 s on 16 vCPUs (AMD EPYC).", "optB88-vdW single point on a slab in our DFT code, with a search for lower electronic states (132 atoms): 50 s on 16 vCPUs (AMD EPYC).", "RPBE single point on a slab in our DFT code, with a search for lower electronic states (132 atoms): 42 s on 16 vCPUs (AMD EPYC).", "rev-vdW-DF2 single point on a slab in our DFT code, with a search for lower electronic states (141 atoms): 446 s on 32 vCPUs (AMD EPYC).", "r²SCAN+rVV10 single point on a slab in our DFT code, with a search for lower electronic states (141 atoms): 340 s on 32 vCPUs (AMD EPYC).", "optB88-vdW single point on a slab in our DFT code, with a search for lower electronic states (141 atoms): 202 s on 32 vCPUs (AMD EPYC).", "RPBE single point on a slab in our DFT code, with a search for lower electronic states (141 atoms): 128 s on 32 vCPUs (AMD EPYC).", "rev-vdW-DF2 force constants of an adsorbate by finite differences in our DFT code, 2 runs (141 atoms): 726 to 1,213 s each on 16 vCPUs (AMD EPYC, Intel Xeon)."]}